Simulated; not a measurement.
{"step": "Zr(CH3)* + H* → Zr* + CH4*", "face": "D0₂₃-ZrAl₃(110)", "about": "Part of a network of reactions for the thermal atomic layer deposition of ZrAl3 on itself. The slab was cut from the crystal at rev-vdW-DF2's lattice (a = 4.007, c = 17.296 Å), and is 8.6 Å thick, with its lowest 57% of atoms held and Al outermost. In rev-vdW-DF2 it had the lowest surface energy of 26 endings of 5 low-index faces that aren't polar, each in its smallest cell, at chemical potentials midway between those of the film's equilibria with its two neighbouring solids. In rev-vdW-DF2's tests of this slab with Cl, CO and an adatom, a finer k-mesh than the energies' moved an energy of adsorption by up to 0.03 eV (1.9%), a wider cell (where the site was the same) by 0.01 eV (0.7%), and more held layers by 0.05 eV (3.6%), where the percentages are of those energies' mean size. The film is taken to be this form of the crystal, though it may grow in another, or be amorphous.", "method": "Plane-wave PAW DFT in our DFT code. rev-vdW-DF2 made the structures and vibrations, from starts that learned potentials proposed, and r²SCAN+rVV10, optB88-vdW and RPBE are single points on those structures. optB88-vdW is close kin to rev-vdW-DF2, so their agreement shows little, and RPBE has no dispersion, so it binds large fragments too weakly. A star marks what is adsorbed. Each fragment is alone in its cell on a clean face, where a film that grows is crowded and rough. Energies are electronic, with no zero-point energy unless they say so. The slab is Al66Zr18, with its lowest 48 atoms held, in a cell of 1.47 nm² by 25 Å, with a dipole correction. Its k-mesh is 2×2 shifted for structures and 3×3 shifted for energies, which are extrapolated from a Gaussian smearing of 0.2 eV. Each energy had a search for lower electronic states. rev-vdW-DF2's also tested for a magnet, and the other methods have spin only where it found one. Wavenumbers are with the slab held still, so by the reduced mass the stretch of a bond to one of its atoms is too low, by up to about half where that atom is much the lighter. Reactants and products are each at their lowest found, and apart, from runs that aren't among those timed here. Atoms count as bonded within 1.22 times the sum of their covalent radii plus 0.1 Å, and hollows of different stacking aren't told apart.", "search": "The learned potential PET-MAD began 18 scans and 40 guesses with the bonds half made, and refined the lowest, which it also tried at 24 other places. Another learned potential climbed from 32 copies of the lowest tops. DFT tried 1 of the lowest paths, and a lower one may exist. Moves between sites and conformers are taken to be faster than the step. One calculator jumped between all these structures, which is the likely cause of any warning on its trajectory's energy.", "known_errors": ["Against 15 barriers of small molecules on Ru, Rh, Ir and NiAl, derived from measurements (three are those of functionals that match molecular beams, one of them RPBE), the mean absolute error was 0.41 eV (46% of the mean size) in rev-vdW-DF2, 0.50 (55%) in r²SCAN+rVV10, 0.35 (39%) in optB88-vdW and 0.16 (18%) in RPBE. On average rev-vdW-DF2 put the 7 from the gas 0.56 eV (77%) too low, the 5 splittings on the surface 0.29 eV (31%) too low and the 3 recombinations 0.28 eV (22%) too high. In rev-vdW-DF2, 29 differences between them of over 0.2 eV (0.87 on average) were 58% off, and 86% had the right sign. So rev-vdW-DF2 missed our pass mark (0.2 eV and 25%, with differences under 50% off and 85% right in sign). RPBE met it. Trends between faces are barely tested. No measured case had a halogen, a precursor or a large ligand, or was on Mo or a silicide.", "In all 26 whole reactions that were checked against tabulated enthalpies (of metal halides, carbonyls and RuO₄), all four methods put the way from the gaseous precursor to the film too far uphill, by a mean 1.6 to 1.9 eV a molecule (47% to 57% of the mean size). Their spread doesn't show this error, and how it's shared among the steps is unknown.", "A random 162 steps were searched again on PET-MAD alone, about three times as hard and from another seed. In rev-vdW-DF2 its top was over 0.1 eV lower (about 14% of a typical barrier) in 24, and that much higher in 11. Only 10 of the lower ones were converged saddles that lead to the products, and those were at most 0.5 eV lower.", "As a test of the program alone, VASP made r²SCAN+rVV10 single points on the same structures for 1099 steps of smaller fragments without spin. Its barriers differed from our DFT code's by a mean 0.004 eV (0.6% of their mean size), and by at most 0.03."], "outcome": "The top is a saddle that was converged on DFT's forces, with a negative curvature along its mode. DFT relaxations from its two sides gave the structures before and after it. Those could stop at 0.05 eV/Å, so either may be a shelf and no true minimum. It's the highest point of a path of several stages, not all of which DFT followed.", "top_above_the_reactants_eV": {"rev-vdW-DF2": 0.48, "r²SCAN+rVV10": 0.51, "optB88-vdW": 0.55, "RPBE": 0.55, "range": "0.07 eV, 13% of their mean size (0.07 eV without RPBE)"}, "reaction_energy_eV": {"rev-vdW-DF2": 0.23, "r²SCAN+rVV10": 0.3, "optB88-vdW": 0.24, "RPBE": 0.13, "range": "0.17 eV, 76% of their mean size (0.07 eV without RPBE)", "signs": "agree"}, "rates": {"about": "By transition-state theory, at kT/h over the highest in free energy of the top and the two sides, with no tunnelling, diffusion or count of equivalent paths. Where two fragments meet, a constant is per site, and is to be multiplied by both coverages. The adsorbate's atoms vibrate harmonically on a rigid slab, with imaginary modes and those under 50 cm⁻¹ raised to that, which understates the entropy of what is loosely bound.", "°C": [200, 300, 400], "forward": {"rev-vdW-DF2_zero_point_change_to_the_top_eV": 0.03, "rev-vdW-DF2_prefactor_over_the_top_at_300_°C_per_s": "8.0e+11", "log10_rate_constant_per_s": {"rev-vdW-DF2": [6.4, 7.4, 8.1], "r²SCAN+rVV10": [6.2, 7.2, 7.9], "optB88-vdW": [5.7, 6.8, 7.5], "RPBE": [5.7, 6.8, 7.6], "range": [0.7, 0.6, 0.6], "range_without_RPBE": [0.7, 0.6, 0.6]}}, "backward": {"rev-vdW-DF2_zero_point_change_to_the_top_eV": -0.16, "rev-vdW-DF2_prefactor_over_the_top_at_300_°C_per_s": "3.4e+10", "log10_rate_constant_per_s": {"rev-vdW-DF2": [9.5, 9.7, 9.8], "r²SCAN+rVV10": [10.0, 10.0, 10.1], "optB88-vdW": [8.9, 9.2, 9.4], "RPBE": [7.7, 8.2, 8.5], "range": [2.3, 1.8, 1.6], "range_without_RPBE": [1.1, 0.8, 0.7]}}}, "in_rev-vdW-DF2": {"apart": {"Zr(CH3)*": "Zr to 5 Al", "H*": "H to 2 Al", "Zr*": "Zr to 5 Al and 2 Zr", "CH4*": "no bond to the slab"}, "along_the_path": {"before": {"eV_against_the_top_on_the_structures_mesh": -0.67, "parting_Zr1–C2_Å": 2.23, "forming_C2–H6_Å": 3.55, "bonded": "Zr to 5 Al; H to 1 Al"}, "top": {"eV_against_the_top_on_the_structures_mesh": 0.0, "parting_Zr1–C2_Å": 2.29, "forming_C2–H6_Å": 1.58, "bonded": "Zr to 5 Al"}, "after": {"eV_against_the_top_on_the_structures_mesh": -0.63, "parting_Zr1–C2_Å": 2.54, "forming_C2–H6_Å": 1.11, "bonded": "Zr to 5 Al"}}, "at_the_top": {"bonds_to_the_slab_Å": {"Zr1–Al(s)": [2.72, 2.75, 2.82, 2.92, 3.01]}, "own_bonds_Å": {"Zr1–C2": 2.29, "C2–H3": 1.09, "C2–H4": 1.11, "C2–H5": 1.11, "Zr1–H6": 1.93}, "bader_charge_e": 0.31, "bader_charges_e": {"Zr1": 0.98, "C2": -0.34, "H3": 0.05, "H4": -0.01, "H5": 0.0, "H6": -0.37}, "work_function_eV": {"clean": 4.21, "with_it": 3.85}, "largest_move_of_a_slab_atom_Å": 0.39, "wavenumbers_cm-1": "1021i 66 108 121 135 169 177 357 402 720 771 1108 1346 1401 1584 2816 2902 3075", "structure_Å": "Zr1 0.00 0.00 1.21; C2 -0.07 0.87 3.32; H3 -0.28 1.73 3.96; H4 -0.79 0.06 3.58; H5 0.97 0.52 3.50; H6 -0.24 1.73 2.01; Al(s) -0.02 -0.06 -1.51; Al(s) -2.56 0.39 0.08; Al(s) -0.51 2.48 0.13; Al(s) 0.54 -2.60 -0.22; Al(s) 2.51 -0.56 -0.18"}}, "notes_on_the_results": {"doubts": ["The minimum just before the top, with the reactants side by side, lies 0.21 eV below them apart, so the barrier from there is that much higher."]}, "run_times": ["a search for a fragment's poses with the learned potential PET-MAD (89 atoms): 196 s on 16 vCPUs (AMD EPYC).", "a search for a step's saddles with the learned potential PET-MAD (90 atoms): 2,241 s on 16 vCPUs (AMD EPYC).", "rev-vdW-DF2 search for a saddle and its ends in our DFT code, with the learned potential PET-MAD choosing the steps (90 atoms): 334 s on 16 vCPUs (AMD EPYC).", "rev-vdW-DF2 relaxation of a slab in our DFT code (84 atoms): 34 s on 16 vCPUs (Intel Xeon).", "rev-vdW-DF2 single point on a slab in our DFT code, with a search for lower electronic states, 3 runs (84 to 90 atoms): 63 to 445 s each on 16 vCPUs (AMD EPYC, Intel Xeon).", "r²SCAN+rVV10 single point on a slab in our DFT code, with a search for lower electronic states, 2 runs (84 to 90 atoms): 99 to 210 s each on 16 vCPUs (AMD EPYC, Intel Xeon).", "optB88-vdW single point on a slab in our DFT code, with a search for lower electronic states, 2 runs (84 to 90 atoms): 38 to 56 s each on 16 vCPUs (AMD EPYC).", "RPBE single point on a slab in our DFT code, with a search for lower electronic states, 2 runs (84 to 90 atoms): 30 to 31 s each on 16 vCPUs (AMD EPYC).", "searches for saddles and their ends with a learned potential, and not DFT (90 atoms): 44 s on one shared H100.", "rev-vdW-DF2 force constants of an adsorbate by finite differences in our DFT code (90 atoms): 526 s on 16 vCPUs (AMD EPYC)."]}